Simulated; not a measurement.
{"formula": "Ba2LaOsO6", "space_group": "Fm-3m", "property": "band gap", "method": {"name": "HSE06, without phonons or spin–orbit coupling", "program": "dft", "known_error": "In our one test on a magnet of a 4d or 5d metal HSE06's gap was about 2 eV wider than the measured one, and in 44 magnetic insulators of 3d metals it missed by 0.7 eV on average."}, "notes": ["Whether the gap is direct is judged in the zone of the magnetic cell, which is twice as large as the crystal's primitive cell and folds its bands.", "Spin–orbit coupling, which is left out, may change this gap.", "The remaining notes are on the crystal's structure and ground state.", "The magnetic orders were compared without spin–orbit coupling, which is strong on Os, and can change which is lowest.", "r²SCAN can choose the wrong magnetic order, or give one to a crystal that really has none."], "structure": {"cell": {"a": 8.602}, "sites": [["Ba", "8c", 0.25, 0.25, 0.25], ["La", "4a", 0, 0, 0], ["Os", "4b", 0.5, 0.5, 0.5], ["O", "24e", 0.2722, 0, 0]], "relaxed_in": "r²SCAN", "starting_structure": "a calculated one from the Open Quantum Materials Database"}, "values": {"band_gap_eV": 1.95, "gap_type": "indirect", "least_direct_gap_eV": 2.22, "band_gap_with_spin_orbit_eV": null}, "ground_state": {"method": "r²SCAN", "program": "dft", "energy_above_hull_meV_per_atom": 6, "band_gap_eV": 0.81, "band_gap_with_spin_orbit_eV": 0.82, "magnetic_order": "antiferromagnetic"}, "notes_on_the_results": {"notes": ["HSE06 with spin–orbit coupling isn't set up here for magnets. The change that the coupling makes in r²SCAN would leave a gap of 1.96 eV, but what it does to this partly filled shell there needn't hold in HSE06.", "The remaining notes are on the crystal's structure and ground state.", "The crystal lies 6 meV per atom above another structure of this formula, one from our own calculations in space group C2/m."]}, "run_times": {"this_property": ["HSE06 single point with band energies (20 atoms, 32 k-points, bands at 1 k-point, spin-polarised): 72 s on 16 vCPUs (Intel Xeon)."]}}